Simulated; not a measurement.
{"formula": "Cs2NaEuBr6", "space_group": "Fm-3m", "property": "band gap", "method": {"name": "HSE06, without phonons or spin–orbit coupling", "program": "dft", "known_error": "We have no test on trivalent europium, whose empty 4f level may set the gap, and in our tests on three chalcogenides of divalent europium, whose gaps start from 4f levels, HSE06 was 1 to 1.5 eV narrower than the measured gap."}, "notes": ["Whether the gap is direct is judged in the zone of the magnetic cell, which is twice as large as the crystal's primitive cell and folds its bands.", "HSE06 with spin–orbit coupling isn't set up here for magnets.", "Spin–orbit coupling, which is left out, splits a partly filled f shell, and may change this gap markedly.", "The remaining notes are on the crystal's structure and ground state.", "r²SCAN puts Eu's filled 4f levels too high, which narrows the gap of a compound of divalent Eu or closes it, and its volume can be 5% too small. It also binds trivalent Eu too weakly, by about 0.6 eV for each Eu atom beyond its usual error, in our test against measurement.", "r²SCAN+rVV10 can choose the wrong magnetic order, or give one to a crystal that really has none."], "caution": "The crystal's structure or ground state is in some doubt; see the notes after the results.", "values": {"band_gap_eV": 1.6, "gap_type": "indirect, but nearly direct", "least_direct_gap_eV": 1.62, "band_gap_with_spin_orbit_eV": null}, "structure": {"cell": {"a": 11.305}, "sites": [["Cs", "8c", 0.25, 0.25, 0.25], ["Na", "4a", 0, 0, 0], ["Eu", "4b", 0.5, 0.5, 0.5], ["Br", "24e", 0.2505, 0, 0]], "relaxed_in": "r²SCAN+rVV10", "starting_structure": "a calculated one from the Alexandria database"}, "ground_state": {"method": "r²SCAN+rVV10", "program": "dft", "energy_above_hull_meV_per_atom": 0, "band_gap_eV": 0.29, "magnetic_order": "antiferromagnetic", "kind_of_order_is_decided_in_this_method": false}, "notes_on_the_results": {"notes": ["The remaining notes are on the crystal's structure and ground state.", "Its Eu has a moment of about 6 μB, which marks it as trivalent, or nearly so. The real trivalent ion has no moment in its ground state, since its orbital moment, which is left out here, cancels its spin. r²SCAN+rVV10 also puts its one empty majority-spin 4f level at or just above the Fermi level, which closes any real gap or makes it far too narrow.", "The magnetic order is undecided, since the lowest states are too close to rank with confidence. The spins lie 7.9 Å or more apart and hardly couple, so they would be paramagnetic at all but the lowest temperatures.", "A distortion to a lower symmetry strains the crystal by up to 1.4%, which is averaged out in the structure that is given."]}, "run_times": {"this_property": ["HSE06 single point with band energies (20 atoms, 16 k-points, bands at 2 k-points, spin-polarised): 1.7 min on 16 vCPUs (Intel Xeon)."]}}